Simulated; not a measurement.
{"formula": "FrK5F6", "space_group": "C2/m", "property": "spin–orbit splittings at the band edges", "method": {"name": "r²SCAN with spin–orbit coupling", "program": "dft", "known_error": "In our tests on 11 semiconductors with no atom heavier than tellurium, r²SCAN's split-off energies were typically 5% under the measured ones (in Carrier and Wei, arXiv:cond-mat/0403409), while its gaps are usually too narrow, and its spin splittings have had only one test against measurement (Sakano et al., arXiv:1205.3005)."}, "notes": ["The bands, and so the gap, were made self-consistent with spin–orbit coupling, with no atom moved.", "The crystal has an inversion, which with time reversal keeps every level twofold, so no band's spins are split.", "Coordinates of k are in the reciprocal axes of the conventional cell.", "The remaining notes are on the crystal's structure and ground state.", "Nearly all the compounds of Fr from which the hull is built are copies of like elements' compounds, so a missing competing phase is likelier than usual.", "The gap of a halide in r²SCAN is typically 25 to 35% too narrow, by our tests.", "With spin–orbit coupling a gap in r²SCAN is usually too narrow, so it needn't be nearer the real one than the gap without."], "values": {"r²SCAN_gap_without_the_coupling_eV": 6.28, "r²SCAN_gap_with_the_coupling_eV": 6.08, "valence_top_at": "near k = (0.24, 0.55, 0.25)", "conduction_bottom_at": "Γ", "valence_spin_splitting_meV": 0, "valence_spin_splitting_coefficient_α_eV_Å": 0, "conduction_spin_splitting_meV": 0, "conduction_spin_splitting_coefficient_α_eV_Å": 0}, "structure": {"cell": {"a": 6.731, "b": 11.629, "c": 6.705, "beta": 109.72}, "sites": [["Fr", "2a", 0, 0, 0], ["K", "2d", 0, 0.5, 0.5], ["K", "4g", 0, 0.3331, 0], ["K", "4h", 0, 0.1654, 0.5], ["F", "4i", 0.2694, 0, 0.7349], ["F", "8j", 0.2326, 0.32, 0.7408]], "relaxed_in": "r²SCAN", "starting_structure": "a guess, made by putting other elements into another crystal's structure, with its cell estimated from like compounds, by learned potentials and a fit to DFT's volumes"}, "ground_state": {"method": "r²SCAN", "program": "dft", "energy_above_hull_meV_per_atom": 28, "magnetic_order": "none"}, "notes_on_the_results": {"notes": ["Without the coupling, the valence edge at the zone-boundary point k = (0, 1, 0.5) has three levels within 235 meV. With it, the second pair of levels there lies 117 meV lower than the first, and the third 562 meV lower. The closest fit to one threefold level has a split-off energy of 469 meV. That doesn't count as a value, since without the coupling another level lies only 165 meV beyond them, and may be among those pairs.", "Without the coupling, the conduction edge isn't a threefold level that lies clear of the other bands, so it gets no split-off energy."]}, "run_times": {"this_property": ["r²SCAN+SOC single point with band energies (12 atoms, 36 k-points, with a search for the band edges over many further k-points): 4.5 min on 16 vCPUs (Intel Xeon)."]}}